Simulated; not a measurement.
{"material": "amorphous SiO₂/largely crystalline HfO₂ with an oxide layer of 75% Sr and 25% Sn", "family": "dipole layers between amorphous silica and largely crystalline hafnia", "design": {"dopant": "Sr", "codopant": "Sn", "share": 25}, "added_cations_1e14_per_cm2": {"Sn": 1.81, "Sr": 5.44}, "method": "Learned potentials made this structure. NEP89 quenched the two films, and PET-MAD relaxed them, and then, with every mass set to 25 u, melted the middle of the stack at 5000 K, held it at 3200 K for 4.5 ps, cooled it to 1400 K in 9 ps and then to 100 K, and relaxed it. r²SCAN at 500 eV (PAW, Γ point, dipole correction) then relaxed it for up to 12 steps, towards 0.12 eV/Å. Atoms tagged 0 stayed where the potentials put them, and those tagged 2 moved as one body. The undoped stacks' and crystalline oxides' values were calculated beforehand in the DFT code, with the same PAW files. A threshold shift is the vacuum step of a blank, which is the same stack with a layer of HfO₂, less this stack's.", "check_against_measurements": "This method missed its check: for six elements, differences between mean shifts were 0.32 V off, where 0.25 was allowed and predicting no change gives 0.44. That supports a large change's direction, and not its size. The other quantities are unchecked. No measured shift was compared for Sn. Measured with Sr alone, in other stacks: the most negative of five caps of unknown dose (Kirsch et al., Applied Physics Letters, 2008), whose shifts were 0.25 to 0.6 V in size (Sivasubramani et al., VLSI Symposium 2007).", "limits": "There is no silicon channel, gate metal or fixed charge, and the layer was put at the interface by hand. The potentials have no explicit long-range electrostatics. PET-MAD's energies favour large dipoles more than r²SCAN's do, so it probably exaggerates differences between layers. The slab's free faces can set its gap. The melt's height is fixed by an assumed volume for each oxide, which the added thickness mostly repeats.", "note": "This is one small glass. Its step scatters from glass to glass by 0.6 to 1.2 V, depending on the layer, so only the mean of many is a prediction. A state's shares are as the DFT code divides it among the atoms, and another division would give other shares.", "zero_of_the_shifts": "The blank only adds HfO₂ to HfO₂, which should shift nothing, yet its vacuum step lies 0.26 ± 0.05 V from that of the stack with no layer, for an unknown cause. So the zero of these shifts is unsure by about that much, and those from the blank were mostly more negative than the measured ones.", "threshold_shift_of_all_cells_V": {"mean": -0.89, "standard_error": 0.088, "cells": 121, "mean_from_the_stack_with_no_layer": -0.623}, "r2SCAN": {"vacuum_step_hafnia_less_silica_eV": -2.473, "slab_gap_eV": 2.622, "highest_filled_state_shares": {"O": 0.95, "Si": 0.04, "Hf": 0.0, "Sr": 0.02, "Sn": 0.0}, "lowest_empty_state_shares": {"O": 0.54, "Si": 0.0, "Hf": 0.22, "Sr": 0.02, "Sn": 0.21}, "threshold_shift_V": 1.243, "largest_force_left_eV_per_angstrom": 0.075, "dopants": {"Sn": {"effective_coordination_number": 4.63, "oxygen_bond_angstrom": 2.03, "share_of_its_oxygens_on_Si": 0.1, "share_of_its_oxygens_on_Hf": 0.8}, "Sr": {"effective_coordination_number": 5.14, "oxygen_bond_angstrom": 2.527, "share_of_its_oxygens_on_Si": 0.59, "share_of_its_oxygens_on_Hf": 0.36}}, "Si_O_Si_bridges": 43, "oxygens_on_one_Si": 10, "O_O_bonds": 0}, "structure_from_the_learned_potentials": {"cell_angstrom": [10.5, 10.5, 29.0], "elements": "O Si O O Si Si O O O O O Si O Si O Si O O Si O O O O Si Si O Si O Si O Si O O O Si Si O O Si O O O Si O Si O Si Si Si O O O Si Si O O O Si O O O O O O O Si O O O O O O O O O Hf Hf O O O O O O O O Hf O O O O O O O Hf O O O O O O Hf Hf O O O O Hf O Hf Hf O O O Hf Hf O O O O Hf O O O Hf O Hf O O O Hf Hf Hf O Hf O Hf O Hf Hf Hf Hf O O Hf O Sr O O Sr O Sn Sn Sr O O O Sr Sr Sr O O O", "tags": "100000110010011000101101101111001010101110010001001100001110001000001010212211122222122112221212211112211111122111121221112122222222221111221111111111111111111111", "positions_angstrom": [[8.476, 9.689, 9.695], [5.124, 1.172, 6.236], [5.323, 3.706, 8.574], [8.865, 1.651, 5.938], [7.66, 2.62, 6.457], [10.136, 1.412, 6.908], [7.25, 5.832, 14.264], [3.812, 0.463, 10.477], [8.237, 4.099, 6.205], [4.528, 6.225, 8.58], [9.541, 2.993, 12.97], [8.641, 9.618, 8.065], [7.549, 8.554, 5.214], [3.704, 2.325, 13.351], [2.723, 2.947, 12.225], [0.167, 6.698, 8.6], [8.772, 8.165, 7.363], [3.753, 8.69, 9.04], [2.951, 10.003, 9.455], [9.89, 0.076, 7.787], [9.503, 3.669, 10.395], [5.056, 1.934, 12.506], [0.75, 8.021, 7.803], [0.814, 8.285, 11.121], [9.124, 1.403, 13.357], [2.434, 0.303, 8.099], [9.358, 0.006, 10.824], [10.089, 9.29, 11.59], [2.182, 3.8, 10.97], [3.338, 4.501, 10.076], [5.025, 7.752, 8.624], [9.002, 6.321, 5.395], [6.154, 1.623, 10.234], [10.246, 2.674, 7.937], [8.817, 6.283, 13.853], [6.013, 2.256, 8.77], [7.945, 1.416, 14.465], [3.163, 4.462, 7.176], [10.422, 2.619, 9.55], [0.97, 4.636, 11.767], [5.819, 10.029, 12.07], [3.552, 1.296, 5.855], [1.809, 5.321, 6.874], [3.319, 0.962, 14.103], [9.44, 5.14, 6.423], [1.423, 5.681, 8.427], [2.34, 0.419, 6.489], [9.863, 4.224, 11.902], [8.935, 7.883, 5.755], [7.305, 10.165, 7.341], [10.227, 1.132, 10.129], [8.773, 7.875, 13.75], [4.047, 4.688, 8.568], [1.264, 8.144, 6.254], [5.156, 1.198, 7.873], [0.493, 4.634, 6.154], [6.186, 7.863, 9.682], [5.216, 0.789, 11.302], [8.493, 0.714, 11.985], [9.471, 5.82, 7.901], [0.996, 1.225, 6.084], [10.416, 8.448, 5.35], [9.001, 5.537, 12.33], [2.024, 6.709, 6.008], [6.22, 2.295, 5.745], [6.49, 9.203, 6.293], [7.465, 2.416, 8.061], [5.609, 8.139, 7.148], [0.031, 7.193, 10.129], [2.268, 9.375, 5.967], [1.47, 2.884, 9.859], [5.518, 10.246, 5.558], [4.28, 5.036, 23.736], [2.923, 4.876, 19.619], [6.764, 10.284, 21.969], [8.239, 3.285, 23.356], [9.284, 6.799, 19.592], [7.886, 6.761, 18.05], [10.324, 0.548, 13.974], [1.514, 3.282, 21.97], [4.282, 8.534, 23.733], [6.761, 3.286, 21.973], [9.487, 3.293, 21.768], [4.282, 1.534, 23.733], [9.865, 5.53, 14.806], [5.649, 5.036, 22.263], [4.24, 10.287, 21.776], [7.949, 3.401, 17.899], [1.02, 8.601, 16.032], [1.514, 6.781, 21.972], [1.84, 1.53, 23.783], [9.534, 1.537, 23.722], [5.782, 1.988, 16.34], [0.401, 5.032, 22.255], [3.087, 2.489, 17.83], [7.094, 8.536, 23.784], [1.839, 5.029, 23.785], [8.121, 1.587, 19.694], [8.029, 8.597, 19.766], [5.404, 1.507, 20.043], [1.465, 1.426, 18.592], [0.404, 8.531, 22.253], [4.236, 6.787, 21.778], [8.166, 5.016, 19.902], [0.095, 8.558, 19.947], [2.801, 1.526, 20.133], [4.295, 3.508, 16.453], [5.433, 5.081, 20.159], [6.604, 1.539, 18.179], [0.404, 1.531, 22.252], [7.095, 1.534, 23.783], [5.397, 10.287, 18.144], [7.876, 10.319, 17.831], [9.187, 10.316, 19.562], [3.979, 3.165, 19.726], [1.84, 8.533, 23.784], [0.417, 3.265, 18.203], [6.763, 6.784, 21.974], [1.517, 10.282, 21.967], [4.11, 6.676, 19.679], [5.103, 8.546, 20.07], [5.399, 3.409, 18.346], [9.533, 5.037, 23.729], [9.305, 3.311, 19.574], [9.534, 8.533, 23.724], [8.24, 6.783, 23.357], [4.234, 3.29, 21.778], [9.487, 6.786, 21.768], [7.092, 5.034, 23.786], [2.985, 3.281, 23.362], [8.24, 10.283, 23.354], [5.652, 1.534, 22.262], [9.49, 10.285, 21.768], [2.987, 10.281, 23.359], [0.116, 6.67, 18.005], [6.642, 8.555, 18.226], [0.054, 10.456, 18.015], [6.703, 5.09, 18.47], [2.986, 6.781, 23.362], [5.652, 8.535, 22.261], [4.118, 10.376, 19.676], [5.388, 6.81, 18.162], [0.174, 5.081, 20.067], [1.18, 8.573, 17.97], [2.644, 4.896, 16.696], [1.873, 6.108, 14.47], [5.876, 4.934, 16.401], [1.704, 9.384, 10.298], [9.142, 9.476, 15.576], [3.97, 3.473, 14.484], [1.421, 5.129, 18.282], [5.823, 6.715, 15.411], [7.334, 8.197, 11.551], [1.503, 7.713, 12.43], [4.13, 7.116, 14.635], [2.574, 7.294, 18.652], [8.047, 3.686, 15.398], [1.761, 9.71, 13.904], [5.742, 0.254, 14.511], [0.114, 1.517, 20.126], [6.629, 8.422, 16.133], [2.55, 10.08, 18.459]]}, "structure_after_r2SCAN": {"cell_angstrom": [10.5, 10.5, 29.0], "elements": "O Si O O Si Si O O O O O Si O Si O Si O O Si O O O O Si Si O Si O Si O Si O O O Si Si O O Si O O O Si O Si O Si Si Si O O O Si Si O O O Si O O O O O O O Si O O O O O O O O O Hf Hf O O O O O O O O Hf O O O O O O O Hf O O O O O O Hf Hf O O O O Hf O Hf Hf O O O Hf Hf O O O O Hf O O O Hf O Hf O O O Hf Hf Hf O Hf O Hf O Hf Hf Hf Hf O O Hf O Sr O O Sr O Sn Sn Sr O O O Sr Sr Sr O O O", "tags": "100000110010011000101101101111001010101110010001001100001110001000001010212211122222122112221212211112211111122111121221112122222222221111221111111111111111111111", "positions_angstrom": [[8.464, 9.726, 9.69], [5.124, 1.172, 6.236], [5.323, 3.706, 8.574], [8.865, 1.651, 5.938], [7.66, 2.62, 6.457], [10.136, 1.412, 6.908], [7.115, 6.1, 13.89], [3.801, 0.467, 10.464], [8.237, 4.099, 6.205], [4.528, 6.225, 8.58], [9.448, 3.136, 12.883], [8.641, 9.618, 8.065], [7.549, 8.554, 5.214], [3.653, 2.426, 13.223], [2.596, 2.784, 12.066], [0.167, 6.698, 8.6], [8.772, 8.165, 7.363], [3.753, 8.69, 9.04], [2.953, 10.006, 9.432], [9.89, 0.076, 7.787], [9.506, 3.748, 10.325], [5.012, 1.992, 12.424], [0.75, 8.021, 7.803], [0.777, 8.332, 11.052], [9.143, 1.527, 13.245], [2.434, 0.303, 8.099], [9.346, 0.058, 10.797], [10.093, 9.355, 11.562], [2.164, 3.806, 10.903], [3.363, 4.516, 10.092], [5.025, 7.752, 8.624], [9.002, 6.321, 5.395], [6.174, 1.611, 10.222], [10.246, 2.674, 7.937], [8.765, 6.424, 13.705], [6.013, 2.256, 8.77], [7.995, 1.458, 14.385], [3.163, 4.462, 7.176], [10.415, 2.658, 9.526], [0.987, 4.672, 11.738], [5.784, 10.066, 12.077], [3.552, 1.296, 5.855], [1.809, 5.321, 6.874], [3.32, 1.18, 14.176], [9.44, 5.14, 6.423], [1.423, 5.681, 8.427], [2.34, 0.419, 6.489], [9.855, 4.33, 11.812], [8.935, 7.883, 5.755], [7.305, 10.165, 7.341], [10.247, 1.187, 10.145], [8.832, 8.006, 13.617], [4.047, 4.688, 8.568], [1.264, 8.144, 6.254], [5.156, 1.198, 7.873], [0.493, 4.634, 6.154], [6.187, 7.881, 9.671], [5.202, 0.807, 11.266], [8.464, 0.79, 11.926], [9.471, 5.82, 7.901], [0.996, 1.225, 6.084], [10.416, 8.448, 5.35], [9.033, 5.672, 12.196], [2.024, 6.709, 6.008], [6.22, 2.295, 5.745], [6.49, 9.203, 6.293], [7.465, 2.416, 8.061], [5.609, 8.139, 7.148], [-0.013, 7.224, 10.108], [2.268, 9.375, 5.967], [1.46, 2.967, 9.747], [5.518, 10.246, 5.558], [4.081, 5.287, 23.303], [2.744, 5.104, 19.209], [6.565, 10.535, 21.536], [8.04, 3.536, 22.923], [9.091, 7.052, 19.177], [7.693, 7.017, 17.656], [10.421, 0.744, 13.778], [1.315, 3.532, 21.537], [4.083, 8.784, 23.3], [6.562, 3.537, 21.54], [9.288, 3.544, 21.335], [4.083, 1.786, 23.3], [9.67, 5.589, 14.719], [5.45, 5.287, 21.83], [4.04, 10.538, 21.343], [7.783, 3.635, 17.515], [0.961, 8.799, 15.682], [1.315, 7.032, 21.539], [1.641, 1.78, 23.35], [9.335, 1.788, 23.289], [5.708, 2.283, 15.952], [0.202, 5.283, 21.822], [2.951, 2.661, 17.413], [6.895, 8.787, 23.351], [1.64, 5.28, 23.352], [7.953, 1.84, 19.306], [7.844, 8.843, 19.367], [5.224, 1.755, 19.627], [1.292, 1.647, 18.15], [0.205, 8.782, 21.82], [4.037, 7.038, 21.345], [7.998, 5.259, 19.485], [-0.092, 8.809, 19.552], [2.605, 1.765, 19.713], [4.147, 3.727, 16.08], [5.258, 5.342, 19.736], [6.458, 1.801, 17.8], [0.205, 1.782, 21.819], [6.896, 1.785, 23.35], [5.209, 10.553, 17.689], [7.694, 10.564, 17.458], [9.012, 10.559, 19.145], [3.779, 3.395, 19.304], [1.641, 8.784, 23.351], [0.281, 3.512, 17.803], [6.564, 7.035, 21.541], [1.318, 10.533, 21.534], [3.946, 6.91, 19.25], [4.927, 8.796, 19.629], [5.227, 3.659, 17.958], [9.334, 5.288, 23.296], [9.143, 3.558, 19.144], [9.335, 8.784, 23.291], [8.041, 7.034, 22.924], [4.035, 3.541, 21.345], [9.288, 7.037, 21.335], [6.893, 5.285, 23.353], [2.786, 3.532, 22.929], [8.041, 10.534, 22.921], [5.452, 1.785, 21.829], [9.291, 10.536, 21.335], [2.788, 10.532, 22.926], [-0.082, 6.922, 17.604], [6.456, 8.803, 17.83], [-0.125, 10.669, 17.587], [6.538, 5.332, 18.059], [2.787, 7.032, 22.929], [5.453, 8.786, 21.828], [3.952, 10.63, 19.238], [5.198, 7.054, 17.723], [-0.003, 5.33, 19.647], [1.03, 8.801, 17.589], [2.52, 5.11, 16.356], [1.804, 6.171, 14.129], [5.732, 5.162, 16.011], [1.682, 9.425, 10.257], [9.123, 9.71, 15.281], [3.855, 3.78, 14.114], [1.242, 5.398, 17.88], [5.677, 6.946, 15.04], [7.294, 8.229, 11.531], [1.494, 7.749, 12.331], [3.986, 7.407, 14.323], [2.373, 7.474, 18.265], [7.793, 3.817, 15.003], [1.846, 9.85, 13.637], [5.698, 0.324, 14.451], [-0.061, 1.748, 19.687], [6.474, 8.655, 15.757], [2.375, 10.295, 18.079]]}, "run_times": ["melt and quench of 2 cells with the learned potential PET-MAD, 64 runs (162 atoms): 2,131 to 4,715 s each on 4 vCPUs (AMD EPYC, Intel Xeon).", "r²SCAN relaxation, 127 runs (162 atoms): 116 to 2,075 s each on 16 vCPUs (AMD EPYC, Intel Xeon).", "HSE06 single point, 3 runs (162 atoms): 518 to 958 s each on 16 vCPUs (AMD EPYC)."]}